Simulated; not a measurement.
{"formula": "V4NiAuC2", "space_group": "P-6m2", "property": "Bader charges", "method": {"name": "r²SCAN, with Bader's analysis of the density", "program": "our DFT code", "known_error": "In our tests on over 100 crystals, our DFT code's and VASP's mean charges of an element differed by 0.01 e in the median, and by about 0.3 e at most, in perchlorates, where our DFT code's match a calculation with all the electrons."}, "notes": ["A Bader charge is not an oxidation state: in a salt it's usually smaller, and in an alloy it also counts how the atoms share the space.", "Our own script averages the atoms' charges, and gives any maximum of the density on a bond between two like atoms of a non-metal or metalloid to those atoms.", "Electrons between the atoms, as in an electride, count as an atom's unless the density has a maximum there.", "The values leave out spin–orbit coupling."], "caution": "The crystal's structure or ground state is in some doubt; see the notes after the results.", "values": {"mean_charges_e": {"V": 1.29, "Ni": -0.77, "Au": -0.83, "C": -1.79}, "mean_basin_volumes_Å3": {"V": 9.1, "Ni": 15.6, "Au": 20.1, "C": 10.3}}, "structure": {"cell": {"a": 2.887, "c": 12.833}, "sites": [["V", "2g", 0, 0, 0.3234], ["V", "2h", "1/3", "2/3", 0.1509], ["Ni", "1a", 0, 0, 0], ["Au", "1d", "1/3", "2/3", 0.5], ["C", "2i", "2/3", "1/3", 0.238]], "relaxed_in": "r²SCAN", "starting_structure": "a calculated one from the Open Quantum Materials Database"}, "ground_state": {"method": "r²SCAN", "program": "our DFT code", "energy_above_hull_meV_per_atom": 83, "magnetic_order": "ferromagnetic", "kind_of_order_is_decided_in_this_method": false}, "notes_on_the_results": {"notes": ["The remaining notes are on the crystal's structure and ground state.", "The magnetic order is undecided, since the lowest states are too close to rank with confidence. DFT often gives a metal weak moments that the real one lacks, so this one's may not be real."]}, "run_times": {"this_property": ["Our DFT code, r²SCAN single point with Bader charges (8 atoms, 1,156 k-points, spin-polarised): 3.5 min on 4 vCPUs (Intel Xeon)."]}}